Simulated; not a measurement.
{"material": "amorphous SiO₂/largely crystalline HfO₂ with an oxide layer of Be, at 10.9×10¹⁴ cations/cm²", "family": "thinner and thicker dipole layers between amorphous silica and largely crystalline hafnia", "design": {"dopant": "Be", "codopant": null, "share": 50, "cations": 12}, "added_cations_1e14_per_cm2": {"Be": 10.88}, "method": "Learned potentials made this structure. NEP89 quenched the two films, and PET-MAD relaxed them, and then, with every mass set to 25 u, melted the middle of the stack at 5000 K, held it at 3200 K for 4.5 ps, cooled it to 1400 K in 9 ps and then to 100 K, and relaxed it. r²SCAN at 500 eV (PAW, Γ point, dipole correction) then relaxed it for up to 12 steps, towards 0.12 eV/Å. Atoms tagged 0 stayed where the potentials put them, and those tagged 2 moved as one body. The undoped stacks' and crystalline oxides' values were calculated beforehand in the DFT code, with the same PAW files. A threshold shift is the vacuum step of a blank, which is the same stack with a layer of HfO₂, less this stack's. The blank's layer has as many cations as this one. What HSE06 adds to the blank is taken from a blank with eight. No cell was tested for whether bonds still join the silica to the hafnia.", "check_against_measurements": "At this dose the method failed its check. With La, Al and Y, mean shifts from the blank were 0.37 V off, where predicting no shift gives 0.29, though the three came out in the measured order. From the stack with no layer, which wasn't the check's zero, they were 0.20 V off. The measured values were interpolated or scaled from other doses, and the other elements and quantities are unchecked at this one. No measured shift was compared for Be.", "limits": "There is no silicon channel, gate metal or fixed charge, and the layer was put at the interface by hand. The potentials have no explicit long-range electrostatics. PET-MAD's energies favour large dipoles more than r²SCAN's do, so it probably exaggerates differences between layers. The slab's free faces can set its gap. The melt's height is fixed by an assumed volume for each oxide, which the added thickness mostly repeats.", "note": "This is one small glass. Its step scatters from glass to glass by 0.6 to 1.2 V, depending on the layer, so only the mean of many is a prediction. A state's shares are as the DFT code divides it among the atoms, and another division would give other shares.", "zero_of_the_shifts": "The blank only adds HfO₂ to HfO₂, which should shift nothing, yet its vacuum step lies 0.41 ± 0.05 V from that of the stack with no layer, for an unknown cause. So the zero of these shifts is unsure by about that much, and those from the blank were mostly more negative than the measured ones. This layer's mean shift is negative from the blank and positive from the stack with no layer, so the calculation doesn't show which way it moves a threshold.", "threshold_shift_of_all_cells_V": {"mean": -0.054, "standard_error": 0.084, "cells": 128, "mean_from_the_stack_with_no_layer": 0.356}, "r2SCAN": {"vacuum_step_hafnia_less_silica_eV": -2.219, "slab_gap_eV": 3.897, "highest_filled_state_shares": {"O": 0.94, "Si": 0.04, "Hf": 0.0, "Be": 0.02}, "lowest_empty_state_shares": {"O": 0.4, "Si": 0.0, "Hf": 0.6, "Be": 0.0}, "threshold_shift_V": 0.749, "largest_force_left_eV_per_angstrom": 0.072, "dopants": {"Be": {"effective_coordination_number": 3.13, "oxygen_bond_angstrom": 1.568, "share_of_its_oxygens_on_Si": 0.6, "share_of_its_oxygens_on_Hf": 0.32}}, "Si_O_Si_bridges": 39, "oxygens_on_one_Si": 18, "O_O_bonds": 0}, "structure_from_the_learned_potentials": {"cell_angstrom": [10.5, 10.5, 28.0], "elements": "O O O O O Si Si O Si Si Si O Si Si O O O Si O Si Si O O Si Si Si O O O O O Si O O O O O O O O Si O O O Si O O O O O O O O Si O O O Si Si O Si Si Si O Si O Si O O O O O Hf O O O Hf O Hf O O O O O O O Hf O O O Hf Hf O O O O Hf O O O O O O Hf Hf O Hf O Hf O O Hf O O Hf Hf O O Hf O Hf O Hf O Hf O Hf O O Hf O Hf O O Hf O O O O O O O Hf Hf O O O O Be Be O O O O Be Be Be Be Be Be O Be Be O O O Be Be", "tags": "101011000000111100101101001100010011001110100001010111001011010010110110211222221212112212212221212111111112222111222112211211122212121221211211111111111111111111111111", "positions_angstrom": [[10.485, 5.308, 12.752], [6.463, 9.793, 5.226], [9.321, 4.516, 10.463], [7.145, 3.904, 5.607], [5.839, 10.173, 12.265], [9.431, 0.796, 9.007], [5.062, 9.721, 6.064], [4.737, 3.018, 6.15], [2.286, 0.317, 6.144], [1.471, 7.931, 7.413], [6.609, 5.971, 8.499], [3.157, 4.156, 7.88], [0.48, 0.526, 14.559], [9.182, 4.723, 12.073], [1.631, 8.232, 9.11], [7.595, 0.142, 14.324], [5.326, 6.929, 8.125], [5.747, 4.28, 6.342], [3.295, 7.596, 11.307], [3.699, 2.698, 7.34], [1.377, 9.704, 10.059], [5.002, 5.528, 12.058], [3.79, 0.089, 5.508], [4.789, 4.862, 13.514], [8.681, 3.822, 6.175], [6.807, 9.943, 8.493], [10.361, 10.147, 9.679], [6.041, 7.61, 11.842], [4.597, 8.189, 5.954], [6.177, 4.528, 7.893], [0.676, 4.201, 8.519], [3.462, 1.676, 9.89], [8.748, 3.639, 7.795], [8.982, 10.395, 5.287], [1.405, 9.227, 11.562], [6.829, 5.869, 10.032], [1.889, 9.407, 6.855], [8.011, 6.479, 7.778], [9.807, 2.185, 9.714], [7.801, 0.655, 9.022], [2.161, 4.294, 9.149], [4.516, 2.015, 8.559], [6.325, 4.53, 14.028], [9.978, 0.842, 7.503], [9.97, 1.032, 5.887], [5.452, 10.163, 7.603], [8.366, 7.775, 5.464], [2.445, 2.939, 10.016], [2.732, 6.909, 7.16], [2.552, 0.305, 9.682], [0.962, 0.732, 5.28], [6.607, 7.64, 17.001], [4.172, 1.618, 11.36], [3.394, 0.046, 14.959], [9.45, 2.54, 5.528], [2.49, 1.681, 7.017], [8.18, 9.208, 12.053], [7.912, 9.303, 5.805], [6.647, 9.072, 11.477], [6.503, 9.142, 9.849], [9.066, 6.73, 6.519], [8.674, 9.584, 13.562], [4.341, 6.862, 6.815], [4.889, 5.607, 5.91], [4.636, 2.017, 12.853], [9.337, 5.275, 5.837], [9.739, 3.691, 9.113], [6.27, 2.092, 12.986], [0.046, 7.358, 6.849], [2.357, 5.656, 9.894], [7.899, 5.728, 12.392], [7.828, 9.237, 7.439], [9.618, 9.409, 21.234], [1.619, 5.932, 18.776], [8.269, 5.761, 15.166], [0.23, 0.659, 20.954], [6.949, 7.658, 22.325], [5.798, 2.409, 22.764], [4.358, 2.407, 21.245], [2.99, 9.4, 22.707], [9.393, 2.414, 19.039], [0.545, 5.909, 22.77], [1.194, 3.801, 17.551], [5.798, 5.912, 22.764], [6.821, 2.442, 18.859], [6.739, 4.478, 16.944], [6.95, 4.159, 22.33], [2.988, 5.904, 22.718], [1.656, 9.314, 18.919], [0.231, 4.157, 20.958], [9.615, 2.409, 21.237], [2.77, 7.611, 18.652], [2.952, 0.657, 20.759], [5.478, 4.157, 20.948], [2.989, 2.399, 22.723], [3.921, 4.64, 17.012], [9.616, 5.909, 21.233], [0.393, 9.869, 15.654], [0.546, 2.406, 22.774], [1.706, 7.281, 13.486], [9.228, 4.186, 17.004], [8.892, 0.829, 16.932], [1.455, 7.693, 17.006], [2.685, 7.16, 15.233], [0.226, 5.766, 17.3], [3.451, 8.964, 14.696], [0.196, 9.317, 17.499], [5.479, 7.655, 20.939], [4.361, 5.905, 21.244], [2.955, 7.645, 20.759], [8.237, 2.413, 22.702], [7.99, 7.604, 18.628], [8.796, 8.282, 14.458], [4.156, 5.964, 19.144], [1.698, 7.654, 22.344], [1.696, 4.154, 22.35], [8.206, 4.159, 20.745], [4.056, 7.574, 17.018], [5.414, 5.894, 17.435], [8.205, 0.663, 20.745], [6.946, 0.66, 22.328], [9.372, 5.908, 19.031], [2.859, 0.543, 18.575], [8.237, 9.41, 22.695], [2.889, 4.228, 18.578], [3.625, 2.351, 19.001], [7.735, 0.738, 18.626], [2.953, 4.147, 20.766], [0.547, 9.407, 22.771], [4.362, 9.405, 21.236], [6.498, 0.414, 16.794], [1.698, 0.655, 22.346], [4.176, 9.434, 18.991], [0.234, 7.66, 20.95], [7.858, 4.139, 18.669], [5.798, 9.409, 22.758], [8.238, 5.913, 22.697], [9.324, 9.367, 19.012], [8.208, 7.657, 20.742], [6.787, 9.379, 18.867], [9.364, 7.522, 16.993], [5.476, 0.659, 20.943], [10.298, 2.362, 17.209], [5.462, 9.309, 17.339], [0.962, 5.84, 15.367], [3.668, 0.141, 16.619], [8.72, 3.385, 12.985], [10.008, 0.038, 13.372], [7.94, 4.344, 15.95], [7.507, 5.568, 13.878], [2.062, 0.758, 14.353], [7.887, 2.717, 15.164], [4.51, 0.885, 14.092], [4.083, 5.903, 14.54], [8.704, 7.228, 15.508], [9.199, 2.688, 14.291], [6.394, 0.528, 13.371], [7.652, 0.985, 15.787], [2.512, 7.095, 10.08], [4.612, 6.998, 11.719], [1.079, 0.91, 17.738], [6.63, 6.122, 11.48], [0.719, 6.082, 13.784], [6.795, 5.938, 18.988], [10.425, 2.033, 15.027], [4.02, 3.428, 13.361], [7.141, 3.143, 13.743], [2.159, 8.118, 12.247]]}, "structure_after_r2SCAN": {"cell_angstrom": [10.5, 10.5, 28.0], "elements": "O O O O O Si Si O Si Si Si O Si Si O O O Si O Si Si O O Si Si Si O O O O O Si O O O O O O O O Si O O O Si O O O O O O O O Si O O O Si Si O Si Si Si O Si O Si O O O O O Hf O O O Hf O Hf O O O O O O O Hf O O O Hf Hf O O O O Hf O O O O O O Hf Hf O Hf O Hf O O Hf O O Hf Hf O O Hf O Hf O Hf O Hf O Hf O O Hf O Hf O O Hf O O O O O O O Hf Hf O O O O Be Be O O O O Be Be Be Be Be Be O Be Be O O O Be Be", "tags": "101011000000111100101101001100010011001110100001010111001011010010110110211222221212112212212221212111111112222111222112211211122212121221211211111111111111111111111111", "positions_angstrom": [[10.549, 5.253, 12.606], [6.463, 9.793, 5.226], [9.289, 4.57, 10.352], [7.145, 3.904, 5.607], [5.869, 10.189, 12.14], [9.43, 0.793, 9.008], [5.062, 9.721, 6.064], [4.737, 3.018, 6.15], [2.286, 0.317, 6.144], [1.471, 7.931, 7.413], [6.609, 5.971, 8.499], [3.157, 4.156, 7.88], [0.543, 0.541, 14.296], [9.207, 4.753, 11.948], [1.629, 8.235, 9.098], [7.682, 0.195, 14.089], [5.326, 6.929, 8.125], [5.747, 4.28, 6.342], [3.379, 7.656, 11.162], [3.699, 2.698, 7.34], [1.382, 9.717, 10.024], [5.015, 5.525, 11.929], [3.79, 0.089, 5.508], [4.83, 4.881, 13.39], [8.681, 3.822, 6.175], [6.807, 9.943, 8.493], [10.36, 10.141, 9.67], [6.066, 7.612, 11.855], [4.597, 8.189, 5.954], [6.177, 4.528, 7.893], [0.676, 4.201, 8.519], [3.439, 1.678, 9.849], [8.748, 3.639, 7.795], [8.982, 10.395, 5.287], [1.456, 9.261, 11.53], [6.833, 5.877, 10.02], [1.889, 9.407, 6.855], [8.011, 6.479, 7.778], [9.808, 2.188, 9.713], [7.8, 0.634, 9.058], [2.16, 4.299, 9.139], [4.516, 2.015, 8.559], [6.374, 4.548, 13.873], [9.978, 0.842, 7.503], [9.97, 1.032, 5.887], [5.452, 10.163, 7.603], [8.366, 7.775, 5.464], [2.426, 2.94, 10.006], [2.732, 6.909, 7.16], [2.543, 0.31, 9.618], [0.962, 0.732, 5.28], [6.661, 7.636, 16.714], [4.144, 1.606, 11.31], [3.418, 0.057, 14.731], [9.45, 2.54, 5.528], [2.49, 1.681, 7.017], [8.213, 9.199, 11.872], [7.912, 9.303, 5.805], [6.655, 9.05, 11.392], [6.469, 9.065, 9.784], [9.066, 6.73, 6.519], [8.735, 9.599, 13.355], [4.341, 6.862, 6.815], [4.889, 5.607, 5.91], [4.649, 2.052, 12.762], [9.337, 5.275, 5.837], [9.745, 3.68, 9.079], [6.289, 2.139, 12.803], [0.046, 7.358, 6.849], [2.356, 5.664, 9.883], [7.966, 5.794, 12.297], [7.828, 9.237, 7.439], [9.654, 9.392, 20.955], [1.673, 5.926, 18.511], [8.32, 5.775, 15.005], [0.266, 0.642, 20.676], [6.985, 7.642, 22.046], [5.834, 2.392, 22.486], [4.394, 2.39, 20.966], [3.026, 9.384, 22.428], [9.42, 2.392, 18.769], [0.582, 5.893, 22.492], [1.231, 3.785, 17.305], [5.834, 5.896, 22.486], [6.853, 2.413, 18.607], [6.767, 4.444, 16.695], [6.986, 4.143, 22.052], [3.024, 5.887, 22.44], [1.692, 9.311, 18.668], [0.267, 4.141, 20.679], [9.651, 2.393, 20.958], [2.815, 7.616, 18.389], [2.988, 0.641, 20.481], [5.514, 4.14, 20.67], [3.025, 2.383, 22.444], [3.97, 4.601, 16.742], [9.652, 5.893, 20.954], [0.496, 9.896, 15.408], [0.582, 2.39, 22.495], [1.783, 7.23, 13.282], [9.265, 4.165, 16.761], [8.949, 0.794, 16.674], [1.498, 7.704, 16.759], [2.722, 7.178, 15.033], [0.269, 5.739, 17.067], [3.466, 8.98, 14.434], [0.237, 9.33, 17.247], [5.515, 7.639, 20.66], [4.397, 5.888, 20.965], [2.992, 7.628, 20.48], [8.273, 2.396, 22.424], [8.024, 7.589, 18.356], [8.846, 8.321, 14.281], [4.204, 5.949, 18.86], [1.734, 7.638, 22.065], [1.732, 4.137, 22.071], [8.242, 4.142, 20.467], [4.103, 7.583, 16.762], [5.451, 5.882, 17.142], [8.242, 0.646, 20.466], [6.982, 0.643, 22.049], [9.414, 5.895, 18.773], [2.901, 0.536, 18.315], [8.273, 9.393, 22.416], [2.936, 4.209, 18.3], [3.673, 2.34, 18.743], [7.779, 0.714, 18.362], [2.989, 4.13, 20.487], [0.583, 9.39, 22.493], [4.399, 9.389, 20.958], [6.54, 0.404, 16.532], [1.734, 0.638, 22.067], [4.22, 9.421, 18.727], [0.27, 7.643, 20.671], [7.881, 4.109, 18.406], [5.834, 9.392, 22.479], [8.274, 5.896, 22.418], [9.357, 9.37, 18.754], [8.244, 7.64, 20.464], [6.819, 9.355, 18.602], [9.42, 7.532, 16.762], [5.512, 0.642, 20.664], [10.343, 2.348, 16.947], [5.514, 9.299, 17.069], [1.042, 5.803, 15.162], [3.68, 0.116, 16.386], [8.714, 3.399, 12.805], [10.066, 0.038, 13.123], [7.989, 4.333, 15.733], [7.536, 5.606, 13.743], [2.119, 0.794, 14.079], [7.926, 2.705, 14.97], [4.567, 0.932, 13.984], [4.204, 5.96, 14.426], [8.749, 7.248, 15.31], [9.219, 2.667, 14.072], [6.502, 0.593, 13.137], [7.703, 1.0, 15.548], [2.546, 7.109, 9.991], [4.652, 7.001, 11.599], [1.121, 0.923, 17.514], [6.662, 6.151, 11.443], [0.818, 6.032, 13.595], [6.831, 5.929, 18.705], [10.464, 2.032, 14.774], [4.041, 3.462, 13.283], [7.18, 3.169, 13.554], [2.257, 8.147, 12.123]]}, "run_times": ["melt and quench of 2 cells with the learned potential PET-MAD, 64 runs (168 atoms): 2,757 to 4,748 s each on 4 vCPUs (AMD EPYC, Intel Xeon).", "r²SCAN relaxation, 128 runs (168 atoms): 110 to 756 s each on 16 vCPUs (AMD EPYC, Intel Xeon).", "HSE06 single point, 4 runs (168 atoms): 396 to 638 s each on 16 vCPUs (AMD EPYC, Intel Xeon)."]}